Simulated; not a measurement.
{"formula": "ThTi2O6", "space_group": "C2/c", "property": "Bader charges", "method": {"name": "r²SCAN, with Bader's analysis of the density", "program": "our DFT code", "known_error": "In our tests on over 100 crystals, our DFT code's and VASP's mean charges of an element differed by 0.01 e in the median, and by about 0.3 e at most, in perchlorates, where our DFT code's match a calculation with all the electrons."}, "notes": ["Sites are numbered by element in the order of the structure's list, and are given only where an element's atoms differ by 0.05 e or more.", "A Bader charge is not an oxidation state: in a salt it's usually smaller, and in an alloy it also counts how the atoms share the space.", "Our own script averages the atoms' charges, and gives any maximum of the density on a bond between two like atoms of a non-metal or metalloid to those atoms.", "The values leave out spin–orbit coupling.", "The remaining notes are on the crystal's structure and ground state.", "In a wide-gap oxide of Ti, V, Nb, Ta, Mo or W, the gap in r²SCAN is typically 0 to 15% below the measured edge of absorption, by our tests."], "values": {"mean_charges_e": {"Th": 2.89, "Ti": 2.33, "O": -1.26}, "charges_of_unlike_sites_e": {"O1": -1.3, "O2": -1.23, "O3": -1.24}, "mean_basin_volumes_Å3": {"Th": 17.3, "Ti": 6.8, "O": 13.1}}, "structure": {"cell": {"a": 10.824, "b": 8.594, "c": 5.199, "beta": 115.1}, "sites": [["Th", "4e", 0, 0.1904, 0.25], ["Ti", "8f", 0.2308, 0.4182, 0.9409], ["O", "8f", 0.1369, 0.0413, 0.6524], ["O", "8f", 0.1406, 0.2577, 0.0317], ["O", "8f", 0.1395, 0.411, 0.5326]], "relaxed_in": "r²SCAN", "starting_structure": "a measured one from the Crystallography Open Database"}, "ground_state": {"method": "r²SCAN", "program": "our DFT code", "energy_above_hull_meV_per_atom": 2, "magnetic_order": "none"}, "run_times": {"this_property": ["Our DFT code, r²SCAN single point with Bader charges (18 atoms, 180 k-points): 10 s on 16 vCPUs (AMD EPYC)."]}}